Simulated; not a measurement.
{"formula": "SrBi3CuS6", "space_group": "Pmc2_1", "property": "relaxed structure and formation energy", "method": {"name": "r²SCAN", "program": "dft", "known_error": "On compounds other than oxides and halides in our tests, it missed measured formation enthalpies by 0.06 eV per atom and volumes by 1.6% on average. Its competing phases and elements may have used one too. Put on one zero, their energies agreed within 0.13 meV per atom in nine of ten, but about one magnetic run in fifty ended in another state."}, "notes": ["A learned potential took the relaxation's first steps, and DFT finished it. No distortion of lower symmetry was looked for, except any that an order of spins or orbitals brings, so the crystal may be unstable against one.", "The values with spin–orbit coupling rest on a further run, with no atom moved. All the others leave it out. In our tests on four compounds of Pb, formation energies lay 0.12 eV per atom below measured enthalpies on average without the coupling, and 0.03 below with it.", "The hull is built from a list of measured and predicted phases of these elements, in the same method. Most of those were relaxed by a learned potential and then loosely by DFT, which in a few left the potential's cell as it was.", "In our tests the cohesive energies of 22 transition metals missed by 0.4 eV per atom on average, and a compound carries its elements' errors in proportion.", "Without spin–orbit coupling, which lowers free atoms of Tl, Pb, Bi and Po, the cohesive energy is too high.", "A label such as Bi1 counts that element's sites, in the structure's order.", "Our list of phases has no other structure of this formula, so none was compared.", "Its two gaps alone don't show whether spin–orbit coupling has inverted the bands.", "r²SCAN puts Cu's and Ag's filled d levels too high, so such a compound's gap is typically 0.6 to 1.1 eV too narrow, and can close.", "With spin–orbit coupling a gap in r²SCAN is usually too narrow, unless the bands are inverted, so it needn't be nearer the real one than the gap without."], "values": {"formation_energy_eV_per_atom": -0.781, "energy_above_hull_meV_per_atom": 2, "cohesive_energy_eV_per_atom": 3.53, "band_gap_eV": 0.85, "gap_is_direct": false, "least_direct_gap_eV": 0.86, "density_g_per_cm3": 6.11, "volume_Å3_per_atom": 23.97, "magnetic_order": "none", "formation_energy_with_spin_orbit_eV_per_atom": -0.695, "band_gap_with_spin_orbit_eV": 0.35, "least_direct_gap_with_spin_orbit_eV": 0.37, "dimensions_of_bonding": 3, "is_polar": true, "nearest_neighbours_Å": {"Cu–S": 2.3, "Bi–S": 2.6, "Sr–S": 3.02}, "neighbours": {"Sr": "8 S (7 at 3.02 to 3.13 and 1 at 3.58 Å) and 1 Cu at 3.39 Å", "Bi1 and Bi3": "6 S at 2.66 to 3.08 Å [1 more S at 3.58 to 3.64 Å]", "Bi2": "5 S (1 at 2.60, 2 at 2.79 and 2 at 2.91 Å)", "Cu": "4 S (1 at 2.30, 2 at 2.34 and 1 at 2.46 Å) [CuS₄, with angles of 95, 111, 116 and 118°]", "S1": "3 Bi (1 at 2.68 and 2 at 2.79 Å) and 1 Sr at 3.58 Å", "S2": "1 Cu at 2.46 Å and 3 Bi (2 at 2.71 and 1 at 3.08 Å)", "S3": "1 Cu at 2.30 Å, 4 Bi (2 at 2.91 and 2 at 3.04 Å) and 1 Sr at 3.13 Å", "S4": "3 Bi (1 at 2.60 and 2 at 2.96 Å) and 2 Sr at 3.02 Å", "S5": "3 Bi (2 at 2.72 and 1 at 3.08 Å, the nearest two 95° apart) and 2 Sr at 3.11 Å", "S6": "2 Cu at 2.34 Å (118° apart), 1 Bi at 2.66 Å and 2 Sr at 3.02 Å"}, "shortest_distances_of_other_pairs_Å": {"Bi–Cu": 3.54}, "lowest_mixture_of_other_formulas": [{"formula": "Sr4Bi6S13", "space_group": "P2_1/m", "share_of_atoms": 0.523, "formation_energy_eV_per_atom": -1.153, "structure_is_by_analogy": true}, {"formula": "BiCuS2", "space_group": "Pnma", "share_of_atoms": 0.364, "formation_energy_eV_per_atom": -0.361, "structure_is_from": "the Materials Project"}, {"formula": "Bi2S3", "space_group": "Pnma", "share_of_atoms": 0.114, "formation_energy_eV_per_atom": -0.427, "structure_is_from": "the Materials Project"}], "energy_above_that_mixture_meV_per_atom": 2}, "structure": {"cell": {"a": 4.016, "b": 11.135, "c": 11.792}, "sites": [["Sr", "2a", 0, 0.2476, 0], ["Bi", "2a", 0, 0.0758, 0.2981], ["Bi", "2b", 0.5, 0.2147, 0.6665], ["Bi", "2b", 0.5, 0.4356, 0.3346], ["Cu", "2a", 0, 0.4626, 0.5873], ["S", "2a", 0, 0.0534, 0.6059], ["S", "2a", 0, 0.3112, 0.4352], ["S", "2a", 0, 0.3741, 0.7634], ["S", "2b", 0.5, 0.1068, 0.8624], ["S", "2b", 0.5, 0.2014, 0.1964], ["S", "2b", 0.5, 0.4474, 0.031]], "relaxed_in": "r²SCAN", "before_relaxation": {"source": "a guess, made by putting other elements into another crystal's structure, and relaxing or resizing it with learned potentials", "space_group": "Pmc2_1", "cell": {"a": 4.03, "b": 11.151, "c": 11.809}, "sites": [["Sr", "2a", 0, 0.2483, 0], ["Bi", "2a", 0, 0.0756, 0.2981], ["Bi", "2b", 0.5, 0.2145, 0.6663], ["Bi", "2b", 0.5, 0.4355, 0.3347], ["Cu", "2a", 0, 0.4592, 0.5877], ["S", "2a", 0, 0.0529, 0.6068], ["S", "2a", 0, 0.3122, 0.4356], ["S", "2a", 0, 0.3744, 0.7639], ["S", "2b", 0.5, 0.1076, 0.8622], ["S", "2b", 0.5, 0.2009, 0.1958], ["S", "2b", 0.5, 0.448, 0.0312]]}}, "notes_on_the_results": {"notes": ["Through its 8 S, Sr shares faces with 2 Sr and 1 Bi, edges with 5 Bi and 1 Cu, and corners with 8 Bi and 3 Cu. Through its 6 S, Bi1 shares a face with 1 Sr, edges with 1 Sr and 6 Bi, and corners with 4 Sr and 1 Cu. Through its 5 S, Bi2 shares edges with 2 Sr and 5 Bi, and corners with 2 Sr, 2 Bi (Bi–S–Bi 171°) and 2 Cu. Through its 6 S, Bi3 shares edges with 2 Sr, 5 Bi and 2 Cu, and corners with 2 Sr, 2 Bi (Bi–S–Bi 171°) and 2 Cu. Through its 4 S, Cu shares edges with 1 Sr and 2 Bi, and corners with 3 Sr, 5 Bi and 2 Cu (Cu–S–Cu 118°).", "The formation energy is relative to fcc Sr (ferromagnetic in r²SCAN, unlike the real metal; the moments lower that metal by about 8 meV per Sr atom), rhombohedral Bi, fcc Cu and orthorhombic S₈.", "The relaxed crystal is itself among the listed phases, one built by analogy with a form of PbBi₃CuS₆.", "No moments survive from a start with parallel spins.", "The band gap is indirect, from a point near k = (0.04, 0.5, 0) to a point near k = (0, 0.32, 0). At their nearest, the two edges' k-points lie 0.12 Å⁻¹ apart. The least direct gap lies at a point near k = (0, 0.33, 0). Here k is in the reciprocal axes of the conventional cell."]}, "run_times": {"relaxation_and_ground_state": ["The learned potential PET-MAD, first guess at the structure, which DFT may not use (22 atoms): 11 s on 4 vCPUs (Intel Xeon).", "r²SCAN single point, 2 runs (22 atoms): 22 s (24 k-points) and 33 s (20 k-points, spin-polarised) on 4 vCPUs (AMD EPYC).", "r²SCAN single point, 2 runs (22 atoms): 19 s (84 k-points) and 24 s (96 k-points) on 16 vCPUs (AMD EPYC).", "r²SCAN relaxation (22 atoms, 40 k-points, 7 steps): 27 s on 16 vCPUs (AMD EPYC).", "r²SCAN single point with band energies, 3 runs (22 atoms, 60 k-points): from 17 s (bands at 6 k-points) to 44 s (bands at 66 k-points) on 16 vCPUs (AMD EPYC), summing to 90 s.", "r²SCAN+SOC single point with band energies, 2 runs (22 atoms, 24 k-points): 31 s (bands at 13 k-points) and 54 s (with a search for the band edges over many further k-points) on 16 vCPUs (AMD EPYC).", "Together these used 70 vCPU-minutes."]}}